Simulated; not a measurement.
{"formula": "BiCuNiS3", "space_group": "P2_12_12_1", "property": "refractive index and optical absorption", "method": {"name": "r²SCAN by independent particles, moved to HSE06's gap, without excitons, local fields, phonons or spin–orbit coupling", "program": "dft"}, "notes": ["The onsets share the error of HSE06's gap. In our tests on eight compounds of Cr, Fe, Co or Ni without moments, HSE06's gap was always wider than the measured one, by 0.5 to 2.3 eV, about as much as it lay above plain r²SCAN's.", "Coordinates of k are in the reciprocal axes of the conventional cell.", "The remaining notes are on the crystal's structure and ground state.", "r²SCAN puts Cu's and Ag's filled d levels too high, so such a compound's gap is typically 0.6 to 1.1 eV too narrow, and can close."], "caution": "Some of these results are doubtful; see the notes after them.", "values": {"refractive_index_at_long_wavelengths": 3.84, "electronic_permittivity": 14.8, "refractive_index_at_589_nm": 4.28, "refractive_index_at_589_nm_by_polarisation": {"along a": 3.75, "along b": 4.72, "along c": 4.35}, "birefringence_at_long_wavelengths": 0.238, "birefringence_at_589_nm": 0.976, "abbe_number": null, "onset_of_direct_absorption_at_1_per_μm_eV": 1.47, "onset_above_band_gap_eV": 0.11, "onset_of_direct_absorption_at_10_per_μm_eV": 1.69, "direct_absorption_at_589_nm_per_μm": 40, "efficiency_of_an_ideal_solar_cell_0.5_μm_thick_by_direct_absorption_percent": 29.3}, "structure": {"cell": {"a": 4.906, "b": 7.554, "c": 12.365}, "sites": [["Bi", "4a", 0.0765, 0.1217, 0.1333], ["Cu", "4a", 0.0185, 0.1205, 0.4371], ["Ni", "4a", 0.0046, 0.6302, 0.7494], ["S", "4a", 0.2147, 0.3791, 0.7035], ["S", "4a", 0.222, 0.6348, 0.9069], ["S", "4a", 0.2236, 0.1242, 0.9067]], "relaxed_in": "r²SCAN", "starting_structure": "a calculated one from the Open Quantum Materials Database"}, "ground_state": {"method": "r²SCAN", "program": "dft", "energy_above_hull_meV_per_atom": 0, "magnetic_order": "none"}, "notes_on_the_results": {"notes": ["The shift to HSE06's gap, of 0.87 eV, is probably set by d or f levels. It would then be false for the other transitions, and this spectrum far from the real one.", "Every transition is moved up by 0.87 eV, which makes the least direct gap 1.41 eV, as in HSE06. The band gap in HSE06 is 1.36 eV, and without phonons nothing is absorbed between the two.", "The transition across r²SCAN's least direct gap, at a point near k = (0.32, 0, 0), is forbidden or nearly so: its Kane energy 2|p|²/m is under 0.01 eV. The first transition at that point whose mean Kane energy is 1 eV or more lies 1.38 eV higher.", "Some polarisation reaches 1 per μm at 1.46 eV, and at 1.57 eV all of them do, a spread of 0.12 eV. By axis, it is first reached at 1.46 eV along a, 1.46 eV along b and 1.57 eV along c.", "Up to 8 eV, the mean ε₂, smoothed by 0.1 eV, has a peak of 20 at 2.0 eV.", "Light of 589 nm lies above the direct gap, so the index there is the real part of a complex one, which we haven't tested and which can change fast with the wavelength. The mean index doesn't rise from 656 nm to 486, where it is 5.51 and 3.82, so it has no Abbe number.", "Sunlight (AM1.5G) offers 34.2 mA/cm² above the band gap of 1.36 eV, of which a film 500 nm thick on a mirror, with no reflection at its front, absorbs 29.9. With only the radiative loss of a perfect absorber with that gap, a film's efficiency would be 29.3%. That is as uncertain as the absorption near the edge.", "The shift exceeds the gap that it corrects, so the strength of the absorption near the edge is uncertain. If p, d or f levels of Bi form a band edge, spin–orbit coupling mixes them, which can brighten a weak or forbidden transition, though not one that parity forbids, and can shrink the spread between polarisations.", "Spin–orbit coupling, which is left out, narrows the least direct gap by 0.19 eV, and may move the onsets by as much.", "The remaining notes are on the crystal's structure and ground state.", "The ground state's band edges weren't searched for again with spin–orbit coupling, so its gap with that may be too wide."], "on_the_method": {"known_error": "In our test on pyrite, in which so large a shift was set by d levels, this method put the edge of absorption over 1 eV too high."}}, "run_times": {"this_property": ["HSE06 single point with band energies (24 atoms, 54 k-points, bands at 14 k-points): 85 s on 32 vCPUs (AMD EPYC).", "r²SCAN single point with independent-particle optics (24 atoms, 105 k-points, 249 bands, k·p interpolation between the k-points): 79 s on 16 vCPUs (AMD EPYC).", "r²SCAN single point with independent-particle optics (24 atoms, 105 k-points, 1 k-point for the optics, 54 empty bands): 43 s on 16 vCPUs (AMD EPYC).", "Together these used 78 vCPU-minutes."]}}